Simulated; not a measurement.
{"formula": "TiO", "space_group": "P-62m", "property": "a calculation that gave no result", "of": {"calculation": "the phonons' Boltzmann equation", "settings": {"functional": "r2SCAN+U", "temperature": 300, "grain": 100}}, "method": {"name": "the phonons' Boltzmann equation, for the crystal as relaxed in r²SCAN+U (U = 1.4 eV on Ti)", "program": "dft"}, "notes": ["The remaining notes are on the crystal's structure and ground state.", "r²SCAN+U can choose the wrong magnetic order, or give one to a crystal that really has none.", "A U can give moments to a compound with one d electron that really has none, as it does the metal SrVO₃, and VO₂, whose ions really pair."], "caution": "The crystal's structure or ground state is in some doubt; see the notes after the results.", "structure": {"cell": {"a": 5.009, "c": 2.893}, "sites": [["Ti", "1a", 0, 0, 0], ["Ti", "2d", "1/3", "2/3", 0.5], ["O", "3f", 0.3917, 0, 0]], "relaxed_in": "r²SCAN+U (U = 1.4 eV on Ti)", "starting_structure": "a calculated one from the Materials Project"}, "ground_state": {"method": "r²SCAN+U", "program": "dft", "energy_above_hull_meV_per_atom": 13, "magnetic_order": "antiferromagnetic"}, "notes_on_the_results": {"notes": ["The conductivity isn't settled, since in 1 of the first 2 pairs of displaced supercells the electrons settled with other magnetic moments than the crystal's at rest. The supercells have other k-points and another smearing than the ground state, which can change a metal's moments too.", "The remaining notes are on the crystal's structure and ground state.", "The lowest calculated mixture of competing phases rests on the fitted energy of Ti, with which that metal's compounds are usually off by 0.1 eV for each of its atoms, and seldom by over 0.3. Alloys and other metal-rich compounds of Ti are left out in r²SCAN+U, and one of them might lower the mixture.", "The crystal comes out as a metal with its U, which suits insulators: a U favours moments, and an order of charges or orbitals that would open a gap can be missed."]}, "run_times": {"this_calculation": ["Drawing of randomly displaced supercells: 1 s on 4 vCPUs (AMD EPYC).", "r²SCAN+U single point, 4 runs (50 k-points, spin-polarised): from 57 s (36 atoms) to 11 min (60 atoms) on 16 vCPUs, summing to 18 min.", "Together these used 4.8 vCPU-hours."]}}